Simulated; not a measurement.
{"series": "GaN with 3n Mg on cation sites and n Mo on cation sites, in a cell of 48 formula units, stress-free", "what_changes": "the number n", "about": "These values are gathered from the members' own records, and the series may have further members that aren't given here. A pair of members is compared in the methods that have both. The methods disagree on it if two put it in opposite orders, each by more than any stated margin, and it's otherwise too close to tell if one is within that margin. Signs are counted likewise. A percentage is null where the mean size is within the margin. Agreement between methods doesn't show that they're right.", "quantities": [{"quantity": "the rock salt phase's energy over the wurtzite phase's, in meV per formula unit", "methods_and_checks": ["DFT, from structures that the learned potential PET-MAD proposed. Each semilocal functional has its own relaxations, and any other method is a single point on those of r²SCAN+rVV10. Rock salt's cations are always quasi-random. The nearest checks against measurements follow, for r²SCAN+rVV10. The dopant's share past which rock salt is lower than wurtzite, against where it first appears in films: 33% off on 4 values (mark 25%). This missed our marks. It's 49% against 35 to 40% in AlScN, 37% against 58% in ZnMgO, and 19% against 30% in AlCrN."], "members": [{"member": "n = 0 (Ga48N48)", "r²SCAN+rVV10": 891.3, "r²SCAN": 947.1, "PBEsol": 860.5, "LDA": 880.6, "HSE06": 955.1, "RPA@r²SCAN": 882.7}, {"member": "n = 1 (Ga44Mg3MoN48)", "r²SCAN+rVV10": 760.1, "r²SCAN": 815.0, "PBEsol": 728.3, "LDA": 741.5, "HSE06": 824.7}, {"member": "n = 2 (Ga40Mg6Mo2N48)", "r²SCAN+rVV10": 625.8, "r²SCAN": 679.5, "PBEsol": 594.7, "LDA": 601.3, "HSE06": 688.8}, {"member": "n = 4 (Ga32Mg12Mo4N48)", "r²SCAN+rVV10": 403.7, "r²SCAN": 455.8, "PBEsol": 376.9, "LDA": 370.4, "HSE06": 465.2}, {"member": "n = 6 (Ga24Mg18Mo6N48)", "note": "Its own record lists a doubt. In the wurtzite phase the DFT code warned of no_initial_moments. In r²SCAN+rVV10 the wurtzite phase has almost no gap, for which the run's four k-points are few.", "r²SCAN+rVV10": 193.3, "r²SCAN": 242.3, "PBEsol": 172.8, "LDA": 156.9, "HSE06": 247.9}], "agreement": {"margin": 2.0, "all methods": {"on_each_member's_sign": {"agree": 5, "disagree": 0}, "on_each_pair's_order": {"agree": 10, "disagree": 0}}, "r²SCAN against r²SCAN+rVV10": {"on_each_member's_sign": {"agree": 5, "disagree": 0}, "on_each_pair's_order": {"agree": 10, "disagree": 0}, "mean_difference": 53.1, "mean_absolute_difference_as_percent_of_the_mean_size": 9.2, "mean_absolute_difference_in_changes_between_members_as_percent_of_their_mean_size": 0.9}, "PBEsol against r²SCAN+rVV10": {"on_each_member's_sign": {"agree": 5, "disagree": 0}, "on_each_pair's_order": {"agree": 10, "disagree": 0}, "mean_difference": -28.2, "mean_absolute_difference_as_percent_of_the_mean_size": 4.9, "mean_absolute_difference_in_changes_between_members_as_percent_of_their_mean_size": 1.5}, "LDA against r²SCAN+rVV10": {"on_each_member's_sign": {"agree": 5, "disagree": 0}, "on_each_pair's_order": {"agree": 10, "disagree": 0}, "mean_difference": -24.7, "mean_absolute_difference_as_percent_of_the_mean_size": 4.3, "mean_absolute_difference_in_changes_between_members_as_percent_of_their_mean_size": 3.8}, "HSE06 against r²SCAN+rVV10": {"on_each_member's_sign": {"agree": 5, "disagree": 0}, "on_each_pair's_order": {"agree": 10, "disagree": 0}, "mean_difference": 61.5, "mean_absolute_difference_as_percent_of_the_mean_size": 10.7, "mean_absolute_difference_in_changes_between_members_as_percent_of_their_mean_size": 1.3}}}, {"quantity": "the wurtzite phase's gap, in eV", "methods_and_checks": ["DFT, from structures that the learned potential PET-MAD proposed. Each semilocal functional has its own relaxations, and any other method is a single point on those of r²SCAN+rVV10. The gap counts a defect's level. The nearest checks against measurements follow. The HSE06 gap, against AlScN, AlBN, AlYN and ZnMgO films: 12% off on 13 values (mark 10%); the changes are 39% off; 7 of 8 go the right way. This missed our marks."], "members": [{"member": "n = 0 (Ga48N48)", "r²SCAN+rVV10": 2.37, "r²SCAN": 2.36, "PBEsol": 1.89, "LDA": 2.13, "HSE06": 3.26, "G₀W₀@r²SCAN": 3.6}, {"member": "n = 1 (Ga44Mg3MoN48)", "r²SCAN+rVV10": 1.26, "r²SCAN": 1.28, "PBEsol": 1.05, "LDA": 0.99, "HSE06": 2.02}, {"member": "n = 2 (Ga40Mg6Mo2N48)", "r²SCAN+rVV10": 1.14, "r²SCAN": 1.17, "PBEsol": 0.93, "LDA": 0.88, "HSE06": 1.89}, {"member": "n = 4 (Ga32Mg12Mo4N48)", "r²SCAN+rVV10": 0.42, "r²SCAN": 0.46, "PBEsol": 0.29, "LDA": 0.22, "HSE06": 1.1}, {"member": "n = 6 (Ga24Mg18Mo6N48)", "note": "Its own record lists a doubt. In the wurtzite phase the DFT code warned of no_initial_moments. In r²SCAN+rVV10 the wurtzite phase has almost no gap, for which the run's four k-points are few.", "r²SCAN+rVV10": 0.05, "r²SCAN": 0.07, "PBEsol": 0.02, "LDA": 0.01, "HSE06": 0.51}], "agreement": {"margin": 0.03, "all methods": {"on_each_member's_sign": {"agree": 4, "disagree": 0, "too_close_to_tell": 1}, "on_each_pair's_order": {"agree": 10, "disagree": 0}}, "r²SCAN against r²SCAN+rVV10": {"on_each_member's_sign": {"agree": 5, "disagree": 0}, "on_each_pair's_order": {"agree": 10, "disagree": 0}, "mean_difference": 0.02, "mean_absolute_difference_as_percent_of_the_mean_size": 2.3, "mean_absolute_difference_in_changes_between_members_as_percent_of_their_mean_size": 2.0}, "PBEsol against r²SCAN+rVV10": {"on_each_member's_sign": {"agree": 4, "disagree": 0, "too_close_to_tell": 1}, "on_each_pair's_order": {"agree": 10, "disagree": 0}, "mean_difference": -0.212, "mean_absolute_difference_as_percent_of_the_mean_size": 20.2, "mean_absolute_difference_in_changes_between_members_as_percent_of_their_mean_size": 17.9}, "LDA against r²SCAN+rVV10": {"on_each_member's_sign": {"agree": 4, "disagree": 0, "too_close_to_tell": 1}, "on_each_pair's_order": {"agree": 10, "disagree": 0}, "mean_difference": -0.202, "mean_absolute_difference_as_percent_of_the_mean_size": 19.3, "mean_absolute_difference_in_changes_between_members_as_percent_of_their_mean_size": 9.5}, "HSE06 against r²SCAN+rVV10": {"on_each_member's_sign": {"agree": 5, "disagree": 0}, "on_each_pair's_order": {"agree": 10, "disagree": 0}, "mean_difference": 0.708, "mean_absolute_difference_as_percent_of_the_mean_size": 67.6, "mean_absolute_difference_in_changes_between_members_as_percent_of_their_mean_size": 17.2}}}, {"quantity": "the barrier to uniform reversal by the layered hexagonal structure, in meV per formula unit", "methods_and_checks": ["DFT, from structures that the learned potential PET-MAD proposed. Each semilocal functional has its own relaxations, and any other method is a single point on those of r²SCAN+rVV10. A barrier is its top over the starting state, so it leaves out the larger climb from any lower structure on the way. Barriers have no measured values. The nearest checks against measurements follow, for r²SCAN+rVV10. The steepest slope of a uniform reversal's energy against its polarisation, in stress-free cells, against alloy films' coercive fields: 4.0 times as large on 9 values (mark 50%). This missed our marks. In clamped AlScN it's 6 times. Films switch by nuclei and moving walls. That slope's relative changes, against those of coercive fields: the changes are 39% off; 12 of 14 go the right way. This met our marks."], "members": [{"member": "n = 0 (Ga48N48)", "r²SCAN+rVV10": 490.2, "r²SCAN": 495.4, "PBEsol": 468.1, "LDA": 487.0, "HSE06": 489.7, "RPA@r²SCAN": 488.3}, {"member": "n = 1 (Ga44Mg3MoN48)", "r²SCAN+rVV10": 411.8, "r²SCAN": 418.8, "PBEsol": 391.2, "LDA": 405.1, "HSE06": 414.9}, {"member": "n = 2 (Ga40Mg6Mo2N48)", "r²SCAN+rVV10": 331.4, "r²SCAN": 339.8, "PBEsol": 312.6, "LDA": 321.9, "HSE06": 336.5}, {"member": "n = 4 (Ga32Mg12Mo4N48)", "note": "Its own record lists a doubt. In the top of the route by the layered hexagonal structure the DFT code warned of no_initial_moments. In r²SCAN+rVV10 the top of the route by the layered hexagonal structure has almost no gap, for which the run's four k-points are few.", "r²SCAN+rVV10": 254.8, "r²SCAN": 265.2, "PBEsol": 236.2, "LDA": 237.9, "HSE06": 267.8}, {"member": "n = 6 (Ga24Mg18Mo6N48)", "note": "No value, for a reason that its own record gives."}], "agreement": {"margin": 2.0, "all methods": {"on_each_member's_sign": {"agree": 4, "disagree": 0}, "on_each_pair's_order": {"agree": 6, "disagree": 0}}, "r²SCAN against r²SCAN+rVV10": {"on_each_member's_sign": {"agree": 4, "disagree": 0}, "on_each_pair's_order": {"agree": 6, "disagree": 0}, "mean_difference": 7.75, "mean_absolute_difference_as_percent_of_the_mean_size": 2.1, "mean_absolute_difference_in_changes_between_members_as_percent_of_their_mean_size": 2.2}, "PBEsol against r²SCAN+rVV10": {"on_each_member's_sign": {"agree": 4, "disagree": 0}, "on_each_pair's_order": {"agree": 6, "disagree": 0}, "mean_difference": -20.0, "mean_absolute_difference_as_percent_of_the_mean_size": 5.4, "mean_absolute_difference_in_changes_between_members_as_percent_of_their_mean_size": 1.6}, "LDA against r²SCAN+rVV10": {"on_each_member's_sign": {"agree": 4, "disagree": 0}, "on_each_pair's_order": {"agree": 6, "disagree": 0}, "mean_difference": -9.07, "mean_absolute_difference_as_percent_of_the_mean_size": 2.4, "mean_absolute_difference_in_changes_between_members_as_percent_of_their_mean_size": 5.6}, "HSE06 against r²SCAN+rVV10": {"on_each_member's_sign": {"agree": 4, "disagree": 0}, "on_each_pair's_order": {"agree": 6, "disagree": 0}, "mean_difference": 5.17, "mean_absolute_difference_as_percent_of_the_mean_size": 1.5, "mean_absolute_difference_in_changes_between_members_as_percent_of_their_mean_size": 5.4}}}, {"quantity": "the barrier on the lowest free path found, in meV per formula unit", "methods_and_checks": ["DFT, from structures that the learned potential PET-MAD proposed. Each semilocal functional has its own relaxations, and any other method is a single point on those of r²SCAN+rVV10. A barrier is its top over the starting state, so it leaves out the larger climb from any lower structure on the way. On a free path the rows of atoms needn't reverse in step, so its barrier depends on the cell's size. The main method is r²SCAN+rVV10. The other methods have only the saddle that is highest in the main one. Barriers have no measured values. The nearest checks against measurements follow, for r²SCAN+rVV10. The steepest slope of a uniform reversal's energy against its polarisation, in stress-free cells, against alloy films' coercive fields: 4.0 times as large on 9 values (mark 50%). This missed our marks. In clamped AlScN it's 6 times. Films switch by nuclei and moving walls. That slope's relative changes, against those of coercive fields: the changes are 39% off; 12 of 14 go the right way. This met our marks."], "members": [{"member": "n = 0 (Ga48N48)", "r²SCAN+rVV10": 126.2, "r²SCAN": 120.0, "PBEsol": 118.5, "LDA": 126.6, "HSE06": 116.4}, {"member": "n = 1 (Ga44Mg3MoN48)", "r²SCAN+rVV10": 107.1, "r²SCAN": 101.4, "PBEsol": 100.4, "LDA": 107.4, "HSE06": 97.8}, {"member": "n = 2 (Ga40Mg6Mo2N48)", "r²SCAN+rVV10": 101.0, "r²SCAN": 96.1, "PBEsol": 94.9, "LDA": 100.8, "HSE06": 93.0}, {"member": "n = 4 (Ga32Mg12Mo4N48)", "r²SCAN+rVV10": 89.1, "r²SCAN": 84.0, "PBEsol": 83.8, "LDA": 89.9, "HSE06": 80.3}, {"member": "n = 6 (Ga24Mg18Mo6N48)", "note": "Its own record lists a doubt. In the wurtzite phase the DFT code warned of no_initial_moments. In r²SCAN+rVV10 the wurtzite phase has almost no gap, for which the run's four k-points are few. r²SCAN+rVV10 found no saddle near the free path's top, which was only relaxed across PET-MAD's path, and wasn't relaxed in other functionals. In r²SCAN+rVV10 the free path's top has almost no gap, for which the run's four k-points are few.", "r²SCAN+rVV10": 69.2, "HSE06": 63.9}], "agreement": {"margin": 2.0, "all methods": {"on_each_member's_sign": {"agree": 5, "disagree": 0}, "on_each_pair's_order": {"agree": 10, "disagree": 0}}, "HSE06 against r²SCAN+rVV10": {"on_each_member's_sign": {"agree": 5, "disagree": 0}, "on_each_pair's_order": {"agree": 10, "disagree": 0}, "mean_difference": -8.24, "mean_absolute_difference_as_percent_of_the_mean_size": 8.4, "mean_absolute_difference_in_changes_between_members_as_percent_of_their_mean_size": 7.8}, "r²SCAN against r²SCAN+rVV10": {"on_each_member's_sign": {"agree": 4, "disagree": 0}, "on_each_pair's_order": {"agree": 6, "disagree": 0}, "mean_difference": -5.47, "mean_absolute_difference_as_percent_of_the_mean_size": 5.2, "mean_absolute_difference_in_changes_between_members_as_percent_of_their_mean_size": 3.8}, "PBEsol against r²SCAN+rVV10": {"on_each_member's_sign": {"agree": 4, "disagree": 0}, "on_each_pair's_order": {"agree": 6, "disagree": 0}, "mean_difference": -6.45, "mean_absolute_difference_as_percent_of_the_mean_size": 6.1, "mean_absolute_difference_in_changes_between_members_as_percent_of_their_mean_size": 6.6}, "LDA against r²SCAN+rVV10": {"on_each_member's_sign": {"agree": 4, "disagree": 0}, "on_each_pair's_order": {"agree": 6, "disagree": 0}, "mean_difference": 0.325, "mean_absolute_difference_as_percent_of_the_mean_size": 0.4, "mean_absolute_difference_in_changes_between_members_as_percent_of_their_mean_size": 2.6}}}, {"quantity": "the polarisation that reverses by the layered hexagonal structure, in μC/cm²", "methods_and_checks": ["DFT, from structures that the learned potential PET-MAD proposed. Each semilocal functional has its own relaxations, and any other method is a single point on those of r²SCAN+rVV10. The nearest checks against measurements follow, for r²SCAN+rVV10. The polarisation, against the remanent one of AlScN, AlBN, AlYN, AlGdN, GaScN and ZnMgO films: 7% off on 15 values (mark 10%); the changes are 37% off; 6 of 6 go the right way. This met our marks."], "members": [{"member": "n = 0 (Ga48N48)", "r²SCAN+rVV10": 134.2, "r²SCAN": 133.5, "PBEsol": 133.7, "LDA": 136.6}, {"member": "n = 1 (Ga44Mg3MoN48)", "r²SCAN+rVV10": 132.5, "r²SCAN": 131.9, "PBEsol": 132.1, "LDA": 134.8}, {"member": "n = 2 (Ga40Mg6Mo2N48)", "r²SCAN+rVV10": 130.0, "r²SCAN": 129.4, "PBEsol": 129.6, "LDA": 132.2}, {"member": "n = 4 (Ga32Mg12Mo4N48)", "note": "No value, for a reason that its own record gives."}, {"member": "n = 6 (Ga24Mg18Mo6N48)", "note": "No value, for a reason that its own record gives."}], "agreement": {"margin": 0.3, "all methods": {"on_each_member's_sign": {"agree": 3, "disagree": 0}, "on_each_pair's_order": {"agree": 3, "disagree": 0}}, "r²SCAN against r²SCAN+rVV10": {"on_each_member's_sign": {"agree": 3, "disagree": 0}, "on_each_pair's_order": {"agree": 3, "disagree": 0}, "mean_difference": -0.633, "mean_absolute_difference_as_percent_of_the_mean_size": 0.5, "mean_absolute_difference_in_changes_between_members_as_percent_of_their_mean_size": 2.4}, "PBEsol against r²SCAN+rVV10": {"on_each_member's_sign": {"agree": 3, "disagree": 0}, "on_each_pair's_order": {"agree": 3, "disagree": 0}, "mean_difference": -0.433, "mean_absolute_difference_as_percent_of_the_mean_size": 0.3, "mean_absolute_difference_in_changes_between_members_as_percent_of_their_mean_size": 2.4}, "LDA against r²SCAN+rVV10": {"on_each_member's_sign": {"agree": 3, "disagree": 0}, "on_each_pair's_order": {"agree": 3, "disagree": 0}, "mean_difference": 2.3, "mean_absolute_difference_as_percent_of_the_mean_size": 1.7, "mean_absolute_difference_in_changes_between_members_as_percent_of_their_mean_size": 4.8}}}]}